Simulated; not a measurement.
{"formula": "LiPbInO4", "space_group": "Imma", "property": "band gap", "method": {"name": "HSE06, without phonons or spin–orbit coupling, but for the values that name the coupling", "program": "dft", "known_error": "In our tests on 31 oxides and halides of Zn, Cd, Ga, In, Ge, Sn or Sb, HSE06's gap was nearly always narrower than the measured one, by 0.55 eV on average."}, "notes": ["The change that spin–orbit coupling makes to the gap is from HSE06 made self-consistent with it."], "structure": {"cell": {"a": 6.397, "b": 6.526, "c": 9.088}, "sites": [["Li", "4e", 0, 0.25, 0.6314], ["Pb", "4a", 0, 0, 0], ["In", "4c", 0.25, 0.25, 0.25], ["O", "8h", 0, 0.0224, 0.2378], ["O", "8i", 0.2332, 0.25, 0.0079]], "relaxed_in": "r²SCAN", "starting_structure": "a calculated one from the Alexandria database"}, "values": {"band_gap_eV": 2.59, "gap_type": "direct", "valence_top_at": "Γ", "conduction_bottom_at": "Γ", "least_direct_gap_eV": 2.59, "band_gap_with_spin_orbit_eV": 2.59, "least_direct_gap_with_spin_orbit_eV": 2.59}, "ground_state": {"method": "r²SCAN", "program": "dft", "energy_above_hull_meV_per_atom": 11, "band_gap_eV": 1.67, "band_gap_with_spin_orbit_eV": 1.69, "magnetic_order": "none"}, "run_times": {"this_property": ["HSE06 single point with band energies (14 atoms, 48 k-points, bands at 4 k-points): 9 s on 16 vCPUs (AMD EPYC).", "HSE06 single point (14 atoms, 3×3×3 k-mesh): 5 s on 16 vCPUs (AMD EPYC).", "HSE06+SOC single point (14 atoms, 3×3×3 k-mesh): 58 s on 16 vCPUs (Intel Xeon).", "Together these used 19 vCPU-minutes."]}}